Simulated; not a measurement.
{"formula": "Sr2GaSiP", "space_group": "P2_1/m", "property": "point defect", "of": {"defect": "Sn on Ga's site"}, "method": {"name": "r²SCAN+rVV10 supercell at one k-point, searched from several starting structures in PBEsol, corrected for its size, and set against HSE06's band edges", "program": "VASP 6.6.1, with our DFT code for the band edges and the permittivity, and pydefect 0.10.1 for the correction"}, "notes": ["Charges from +1 to −1 were calculated, in a supercell of 50 atoms whose images lie 10.9 Å apart. There, at one mean-value k-point, away from Γ, VASP relaxed ten defect structures with PBEsol, and then, with r²SCAN+rVV10, the best at each charge that the defect held. A relaxation stops, often at its first step in the second functional, once it is predicted to gain under 4 meV more in the first or 8 meV in the second, and that gain is counted. One that runs out of steps may have up to 50 meV left. The size correction (after Kumagai and Oba) uses a static permittivity of 17 to 26 by axis."], "caution": "Some of these results are doubtful; see the notes after them.", "structure": {"cell": {"a": 7.446, "b": 4.199, "c": 9.317, "beta": 107.5}, "sites": [["Sr", "2e", 0.1842, 0.25, 0.4029], ["Sr", "2e", 0.231, 0.25, 0.964], ["Ga", "2e", 0.5024, 0.25, 0.7344], ["Si", "2e", 0.68, 0.25, 0.3004], ["P", "2e", 0.823, 0.25, 0.8232]], "relaxed_in": "r²SCAN+rVV10", "starting_structure": "a calculated one from the Alexandria database"}, "values": {"host_band_gap_eV": 0.44, "stable_charges": [1, 0], "further_charges_may_be_stable": true, "transition_levels": [{"charges": "+1/0", "above_valence_band_eV": 0.28, "below_conduction_band_eV": 0.16, "kind": "probably a shallow donor"}], "formation_energy_with_fermi_level_at_valence_band_top_eV": {"+1": 0.58, "0": 0.86}, "formation_energy_with_fermi_level_in_mid_gap_eV": 0.8, "growth_for_these_energies": {"favours_the_defect": "most", "chemical_potentials_from_elements_at_0_K_eV": {"Sn": -0.71, "Ga": -0.53}, "in_equilibrium_with": ["the phases into which the crystal would decompose, in its place", "solid Sr₃P₂ from the Materials Project", "solid SrGaSi from the Materials Project", "solid Sr₂Ga₃Si from OQMD", "solid Sr₄SiP₄ from the Materials Project", "solid SrSn from the Materials Project"]}, "unpaired_electrons": {"+1": 0, "0": 1}}, "ground_state": {"method": "r²SCAN+rVV10", "program": "our DFT code", "energy_above_hull_meV_per_atom": 102, "magnetic_order": "none"}, "notes_on_the_results": {"notes": ["Aligned by the mean electrostatic potential, HSE06's valence-band top lies 0.21 eV below r²SCAN+rVV10's, and its conduction-band bottom 0.11 eV above r²SCAN+rVV10's, whose gap is 0.12 eV with the supercell's settings. Unless it is said below, a deep level stays put while those edges move, so its depth changes by that edge's shift.", "At a charge of 0 the electron has a wide orbital made of the band's own states, so that electron's energy is counted from the conduction-band bottom, and moves with it from r²SCAN to HSE06.", "At a charge of +1, it has 1 P at 2.41 Å and 2 Si at 2.58 Å, where Ga had 1 P at 2.28 Å and 2 Si at 2.47 Å. At a charge of 0, with one unpaired electron and 33% of the atoms' spin on one Sn, it has 1 P at 2.43 Å and 2 Si at 2.60 Å, where Ga had 1 P at 2.28 Å and 2 Si at 2.47 Å.", "These energies put the crystal 102 meV per atom above its competing phases of other formulas, so it is taken as level with them, which narrows the chemical potentials' range or fixes them.", "The following capture's numbers are only for information, and aren't settled, since a carrier has a wide orbital, which so small a cell confines. At a charge of 0 the defect can capture a hole from the valence-band top, which frees 0.28 eV. The atoms then move, by 1.1 amu^½ Å in mass-weighted distance, and give 0.08 eV to phonons, so the emission peaks at 0.20 eV. Of that relaxation, 0.05 eV is the correction for the cell's size, mostly for the ions' polarisation beyond it. The motion and its forces are only those within the cell. They relax too little within the cell for the phonons' energy to be told from noise, but by a classical estimate the band is 0.15 eV wide at half its height at 300 K. As it came, that energy is 26 meV, for a Huang–Rhys factor of 3.1, which is only for information. The two states' parabolas cross 0.12 eV up, which is the classical barrier to capture without light. Any error in HSE06's gap passes into these energies.", "At a charge of −1 the extra electrons spread widely from each of the search's usual starting structures that settled in PBEsol, whose conduction band lies too low. So four distorted starting structures were relaxed again at a k-point where that band lies 0.25 eV higher. None gave a settled structure with those electrons localised in the gap. A DX centre isn't ruled out.", "With the Fermi level at the valence-band top, the formation energy is 1.40 eV at a charge of −1. By these runs that charge is never stable, and in a larger cell the defect may not keep it.", "No growth is in equilibrium with so unstable a crystal. Its own atoms' chemical potentials are on average 0.10 eV higher than those that are used, and one element's may be many times that, which would shift the formation energies, but not the levels.", "The level (+1/0) is probably shallow, since nearly all of its depth is the correction for the cell's size. Only the nearest neighbours are listed, so longer bonds may be left out.", "The remaining notes are on the crystal's structure and ground state.", "In r²SCAN+rVV10, a gap as narrow as this crystal's is often half the real one, or less."], "on_the_method": {"known_error": "Twenty donors' levels were 0.15 eV from measured ones on average, but the seven deeper than 0.1 eV were 0.4 off and the worst 1.4; formation energies were 0.5 eV off for Schottky and Frenkel pairs, nearly all in halides, and a like calculation of neutral oxygen vacancies was 0.8 eV off."}}, "run_times": {"this_property": ["Our DFT code, r²SCAN single point, 2 runs (10 atoms): 6 s (36 k-points) and 14 s (144 k-points) on 4 vCPUs (AMD EPYC).", "Our DFT code, r²SCAN single point with band energies (10 atoms, 90 k-points, bands at 157 k-points): 9 s on 16 vCPUs (AMD EPYC).", "Our DFT code, r²SCAN single point with band energies, 2 runs (10 atoms): 15 s (90 k-points, bands at 35 k-points) and 36 s (72 k-points, bands at 4 k-points) on 4 vCPUs.", "Our DFT code, HSE06 single point with band energies, 4 runs (10 atoms, 70 k-points): from 1.9 min (bands at 4 k-points) to 9.0 min (bands at 8 k-points) on 16 vCPUs, summing to 18 min.", "Our DFT code, r²SCAN DFPT Γ-point phonons, permittivity and Born charges with their ground state (10 atoms, 144 k-points, further k-points of its own for the field's response): 3.4 min on 16 vCPUs (AMD EPYC).", "pydefect, finite-size charge corrections, 12 runs: 2 to 4 s each on 4 vCPUs (AMD EPYC), summing to 27 s.", "Its runs, timed or not, include those on the perfect crystal, and any on an element, but not those behind its hull of competing phases."]}}